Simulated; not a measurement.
{"material": "amorphous SiO₂/largely crystalline HfO₂ with an oxide layer of 50% Ce and 50% Te", "family": "dipole layers between amorphous silica and largely crystalline hafnia", "design": {"dopant": "Ce", "codopant": "Te", "share": 50}, "added_cations_1e14_per_cm2": {"Ce": 3.63, "Te": 3.63}, "method": "Learned potentials made this structure. NEP89 quenched the two films, and PET-MAD relaxed them, and then, with every mass set to 25 u, melted the middle of the stack at 5000 K, held it at 3200 K for 4.5 ps, cooled it to 1400 K in 9 ps and then to 100 K, and relaxed it. r²SCAN at 500 eV (PAW, Γ point, dipole correction) then relaxed it for up to 12 steps, towards 0.12 eV/Å. Atoms tagged 0 stayed where the potentials put them, and those tagged 2 moved as one body. The undoped stacks' and crystalline oxides' values were calculated beforehand in the DFT code, with the same PAW files. A threshold shift is the vacuum step of a blank, which is the same stack with a layer of HfO₂, less this stack's.", "check_against_measurements": "This method missed its check: for six elements, differences between mean shifts were 0.32 V off, where 0.25 was allowed and predicting no change gives 0.44. That supports a large change's direction, and not its size. The other quantities are unchecked. No measured shift was compared for Ce. No measured shift was compared for Te.", "limits": "There is no silicon channel, gate metal or fixed charge, and the layer was put at the interface by hand. The potentials have no explicit long-range electrostatics. PET-MAD's energies favour large dipoles more than r²SCAN's do, so it probably exaggerates differences between layers. The slab's free faces can set its gap. The melt's height is fixed by an assumed volume for each oxide, which the added thickness mostly repeats.", "note": "This is one small glass. Its step scatters from glass to glass by 0.6 to 1.2 V, depending on the layer, so only the mean of many is a prediction. A state's shares are as the DFT code divides it among the atoms, and another division would give other shares.", "zero_of_the_shifts": "The blank only adds HfO₂ to HfO₂, which should shift nothing, yet its vacuum step lies 0.26 ± 0.05 V from that of the stack with no layer, for an unknown cause. So the zero of these shifts is unsure by about that much, and those from the blank were mostly more negative than the measured ones.", "threshold_shift_of_all_cells_V": {"mean": -0.607, "standard_error": 0.07, "cells": 121, "mean_from_the_stack_with_no_layer": -0.352}, "r2SCAN": {"vacuum_step_hafnia_less_silica_eV": -0.698, "slab_gap_eV": 0.673, "highest_filled_state_shares": {"O": 0.83, "Si": 0.0, "Hf": 0.02, "Ce": 0.03, "Te": 0.11}, "lowest_empty_state_shares": {"O": 0.03, "Si": 0.0, "Hf": 0.0, "Ce": 0.97, "Te": 0.0}, "threshold_shift_V": -0.578, "largest_force_left_eV_per_angstrom": 1.736, "dopants": {"Ce": {"effective_coordination_number": 3.87, "oxygen_bond_angstrom": 2.151, "share_of_its_oxygens_on_Si": 0.22, "share_of_its_oxygens_on_Hf": 0.67}, "Te": {"effective_coordination_number": 3.24, "oxygen_bond_angstrom": 1.93, "share_of_its_oxygens_on_Si": 0.14, "share_of_its_oxygens_on_Hf": 0.71}}, "Si_O_Si_bridges": 42, "oxygens_on_one_Si": 12, "O_O_bonds": 0}, "structure_from_the_learned_potentials": {"cell_angstrom": [10.5, 10.5, 30.0], "elements": "O O O O O O Si O Si Si Si O O O O O Si Si Si O O O O O O Si Si Si O O O Si O O O O Si O O O O Si O O O O Si Si O O Si Si O O Si O O O O O Si Si Si Si O O O Si O O O Si O O Hf O O Hf Hf Hf O O O Hf O O O O Hf O O O Hf O O Hf O O O O Hf O Hf O O Hf O O O O O O Hf Hf Hf O Hf Hf O O O Hf Hf O Hf O O O Hf O Hf O O O O O O O O Hf Hf O O Hf Ce O Ce Te O O O Ce O O O O Te O Te O Ce O O O O O O Te", "tags": "010001100100101110101101100111011110100001101111011100001100000110101010222211121121122122122121222111221222211122111111122211121211212121222211111111111111111111111111", "positions_angstrom": [[2.609, 7.785, 8.391], [5.199, 5.378, 14.078], [5.663, 5.964, 8.608], [4.306, 8.141, 6.442], [8.296, 1.01, 6.279], [9.979, 5.116, 12.822], [9.577, 1.0, 12.346], [8.242, 5.737, 7.603], [5.286, 4.387, 8.541], [9.189, 4.172, 11.814], [10.488, 8.053, 6.556], [6.395, 3.799, 7.532], [3.466, 3.111, 11.672], [2.153, 3.563, 5.822], [5.382, 3.72, 10.006], [1.361, 9.915, 9.287], [2.63, 4.489, 11.748], [8.825, 5.439, 6.116], [1.239, 8.286, 9.203], [3.838, 4.085, 7.879], [4.589, 1.226, 10.049], [3.612, 5.812, 11.794], [0.274, 1.742, 6.112], [7.829, 5.139, 11.72], [5.863, 9.72, 12.866], [6.728, 1.001, 6.609], [0.624, 3.317, 6.357], [2.83, 5.899, 17.278], [7.689, 6.928, 9.88], [9.907, 0.497, 10.828], [6.477, 1.127, 8.237], [5.71, 0.294, 9.383], [1.876, 4.573, 13.165], [6.655, 9.957, 10.424], [5.798, 2.011, 12.176], [6.797, 8.0, 7.627], [0.699, 3.612, 9.549], [1.538, 8.068, 6.038], [9.853, 0.628, 8.307], [2.889, 5.972, 6.367], [6.051, 10.086, 6.185], [0.674, 5.495, 13.847], [1.144, 2.056, 9.745], [4.785, 4.361, 5.463], [0.15, 10.084, 21.058], [1.781, 4.543, 10.341], [4.84, 2.534, 11.03], [0.354, 0.658, 9.563], [9.567, 6.902, 5.818], [9.786, 4.003, 10.28], [7.217, 9.623, 11.958], [7.37, 6.687, 11.451], [9.976, 4.324, 5.787], [4.895, 9.647, 8.507], [7.15, 6.618, 8.42], [6.222, 2.207, 5.626], [9.459, 4.119, 18.164], [1.518, 7.706, 10.652], [7.487, 4.775, 5.353], [0.604, 3.731, 7.911], [3.409, 4.463, 6.345], [5.507, 8.925, 7.189], [6.265, 3.812, 5.912], [4.643, 6.372, 12.999], [1.737, 8.699, 18.429], [0.049, 7.833, 8.208], [9.211, 2.622, 12.383], [2.859, 7.511, 6.807], [5.783, 6.833, 11.849], [9.984, 9.557, 6.207], [8.175, 0.225, 12.605], [9.77, 0.587, 6.7], [8.923, 3.532, 22.633], [1.93, 8.782, 22.639], [7.173, 10.196, 23.118], [3.673, 1.136, 24.647], [8.91, 0.765, 18.15], [1.777, 2.303, 20.469], [4.298, 8.74, 15.563], [5.425, 2.283, 24.221], [1.291, 6.008, 17.91], [3.71, 10.479, 14.221], [3.679, 8.828, 24.598], [1.887, 9.221, 20.401], [7.055, 4.665, 20.981], [1.926, 6.061, 22.83], [7.176, 6.387, 24.642], [3.611, 5.79, 18.673], [7.175, 4.946, 23.116], [1.926, 3.533, 22.635], [0.298, 4.789, 21.027], [5.428, 3.53, 22.634], [3.674, 10.195, 23.121], [3.754, 2.145, 20.84], [8.925, 8.78, 22.636], [5.792, 5.648, 16.014], [0.177, 6.387, 24.644], [5.424, 0.809, 22.832], [7.176, 1.138, 24.642], [3.586, 5.091, 21.044], [1.904, 5.696, 20.03], [8.83, 9.117, 19.441], [8.924, 2.284, 24.218], [3.676, 3.578, 24.592], [8.922, 6.018, 19.646], [1.927, 7.532, 24.222], [1.926, 0.81, 22.831], [0.175, 1.138, 24.645], [3.677, 6.385, 24.643], [1.723, 3.683, 19.078], [0.346, 5.0, 15.348], [3.637, 6.869, 16.298], [0.175, 10.197, 23.12], [3.676, 4.946, 23.116], [9.003, 7.684, 20.674], [0.828, 7.404, 20.516], [5.378, 5.815, 19.98], [0.788, 4.065, 17.076], [5.666, 1.453, 18.45], [4.267, 7.495, 20.257], [6.005, 7.677, 15.869], [5.426, 7.533, 24.218], [1.925, 2.283, 24.22], [0.174, 8.828, 24.596], [5.552, 8.945, 20.427], [7.831, 2.326, 20.05], [8.803, 7.676, 17.019], [8.925, 0.807, 22.83], [8.952, 0.576, 20.174], [5.424, 8.781, 22.633], [8.37, 5.88, 17.63], [7.082, 10.469, 21.023], [5.426, 6.058, 22.828], [10.24, 2.19, 20.532], [7.173, 8.829, 24.592], [5.182, 3.842, 19.193], [7.175, 3.58, 24.594], [3.732, 9.921, 21.015], [0.172, 3.58, 24.591], [0.175, 4.948, 23.117], [8.926, 7.533, 24.221], [8.926, 6.06, 22.83], [1.99, 9.02, 15.559], [9.007, 3.986, 20.33], [3.766, 8.221, 10.778], [3.936, 7.735, 13.542], [1.598, 9.119, 13.467], [1.893, 10.155, 17.27], [2.739, 4.412, 16.589], [6.921, 7.435, 20.718], [0.95, 7.092, 13.681], [5.763, 2.219, 20.671], [7.666, 5.23, 15.901], [5.87, 10.156, 15.559], [8.521, 0.43, 15.613], [1.898, 0.633, 19.354], [5.432, 0.765, 13.998], [5.485, 3.594, 16.45], [4.477, 2.741, 17.764], [0.256, 0.377, 13.251], [7.499, 9.276, 17.085], [6.1, 9.164, 18.522], [0.131, 2.232, 16.479], [3.009, 9.661, 11.704], [3.754, 9.992, 17.15], [7.911, 8.132, 12.051], [6.415, 5.98, 18.138], [8.753, 1.95, 16.652]]}, "structure_after_r2SCAN": {"cell_angstrom": [10.5, 10.5, 30.0], "elements": "O O O O O O Si O Si Si Si O O O O O Si Si Si O O O O O O Si Si Si O O O Si O O O O Si O O O O Si O O O O Si Si O O Si Si O O Si O O O O O Si Si Si Si O O O Si O O O Si O O Hf O O Hf Hf Hf O O O Hf O O O O Hf O O O Hf O O Hf O O O O Hf O Hf O O Hf O O O O O O Hf Hf Hf O Hf Hf O O O Hf Hf O Hf O O O Hf O Hf O O O O O O O O Hf Hf O O Hf Ce O Ce Te O O O Ce O O O O Te O Te O Ce O O O O O O Te", "tags": "010001100100101110101101100111011110100001101111011100001100000110101010222211121121122122122121222111221222211122111111122211121211212121222211111111111111111111111111", "positions_angstrom": [[2.609, 7.785, 8.391], [5.392, 5.258, 13.73], [5.663, 5.964, 8.608], [4.306, 8.141, 6.442], [8.296, 1.01, 6.279], [9.864, 4.845, 12.876], [9.359, 1.006, 12.246], [8.242, 5.737, 7.603], [5.286, 4.387, 8.541], [9.03, 4.126, 11.722], [10.488, 8.053, 6.556], [6.395, 3.799, 7.532], [3.345, 3.017, 11.587], [2.153, 3.563, 5.822], [5.346, 3.625, 9.974], [1.379, 9.917, 9.33], [2.539, 4.416, 11.727], [8.825, 5.439, 6.116], [1.274, 8.27, 9.195], [3.838, 4.085, 7.879], [4.646, 1.058, 10.195], [3.568, 5.674, 11.68], [0.274, 1.742, 6.112], [7.754, 5.163, 11.65], [5.606, 9.762, 12.37], [6.728, 1.001, 6.609], [0.624, 3.317, 6.357], [3.319, 5.373, 16.697], [7.802, 6.967, 9.823], [9.81, 0.337, 10.828], [6.477, 1.127, 8.237], [5.76, 0.243, 9.355], [1.801, 4.543, 13.162], [6.898, 9.941, 10.21], [5.732, 2.128, 12.276], [6.797, 8.0, 7.627], [0.602, 3.597, 9.542], [1.538, 8.068, 6.038], [9.853, 0.628, 8.307], [2.889, 5.972, 6.367], [6.051, 10.086, 6.185], [0.529, 5.325, 13.885], [1.006, 2.042, 9.827], [4.785, 4.361, 5.463], [0.722, 9.36, 20.561], [1.651, 4.523, 10.361], [4.789, 2.498, 11.057], [0.3, 0.61, 9.596], [9.567, 6.902, 5.818], [9.668, 4.014, 10.207], [7.134, 9.562, 11.792], [7.336, 6.693, 11.338], [9.976, 4.324, 5.787], [4.895, 9.647, 8.507], [7.15, 6.618, 8.42], [6.222, 2.207, 5.626], [9.967, 3.286, 17.63], [1.535, 7.771, 10.692], [7.487, 4.775, 5.353], [0.604, 3.731, 7.911], [3.409, 4.463, 6.345], [5.507, 8.925, 7.189], [6.265, 3.812, 5.912], [4.711, 6.224, 12.698], [2.044, 8.328, 18.005], [0.049, 7.833, 8.208], [8.852, 2.556, 12.158], [2.859, 7.511, 6.807], [5.727, 6.82, 11.528], [9.984, 9.557, 6.207], [8.012, 0.138, 12.606], [9.77, 0.587, 6.7], [9.58, 2.838, 22.116], [2.588, 8.089, 22.122], [7.831, 9.502, 22.601], [4.331, 0.443, 24.13], [9.715, 0.265, 17.692], [2.359, 1.953, 20.124], [4.605, 8.453, 15.287], [6.082, 1.59, 23.704], [1.91, 5.436, 17.571], [3.968, 10.483, 14.387], [4.336, 8.134, 24.081], [2.493, 8.58, 19.972], [7.782, 4.068, 20.462], [2.584, 5.367, 22.313], [7.834, 5.693, 24.125], [4.39, 4.975, 17.881], [7.832, 4.252, 22.6], [2.583, 2.839, 22.118], [1.058, 4.039, 20.45], [6.086, 2.836, 22.117], [4.332, 9.502, 22.604], [4.391, 1.529, 20.175], [9.582, 8.087, 22.119], [6.246, 5.229, 15.61], [0.834, 5.693, 24.127], [6.081, 0.115, 22.315], [7.833, 0.444, 24.126], [4.248, 4.379, 20.477], [2.616, 5.125, 19.503], [9.393, 8.463, 18.875], [9.582, 1.59, 23.701], [4.334, 2.885, 24.075], [9.634, 5.388, 18.943], [2.585, 6.838, 23.705], [2.583, 0.117, 22.314], [0.832, 0.445, 24.128], [4.335, 5.691, 24.126], [2.366, 3.032, 18.467], [0.224, 4.776, 15.422], [3.851, 6.603, 15.851], [0.833, 9.504, 22.604], [4.333, 4.252, 22.599], [9.595, 6.998, 20.058], [1.518, 6.743, 20.044], [6.112, 5.16, 19.369], [1.38, 3.404, 16.674], [6.368, 0.937, 17.694], [4.811, 6.773, 19.609], [6.302, 7.28, 15.588], [6.084, 6.839, 23.701], [2.583, 1.59, 23.703], [0.832, 8.135, 24.079], [6.106, 8.239, 19.945], [8.467, 1.645, 19.61], [9.395, 7.054, 16.39], [9.583, 0.114, 22.313], [9.587, -0.093, 19.692], [6.081, 8.087, 22.116], [9.164, 5.166, 16.789], [7.702, 9.764, 20.515], [6.084, 5.364, 22.311], [10.891, 1.52, 20.032], [7.83, 8.136, 24.076], [6.056, 3.215, 18.696], [7.833, 2.886, 24.077], [4.394, 9.26, 20.517], [0.83, 2.886, 24.074], [0.833, 4.254, 22.6], [9.584, 6.839, 23.704], [9.584, 5.366, 22.313], [2.264, 8.825, 15.387], [9.625, 3.34, 19.738], [3.504, 8.746, 11.317], [4.056, 7.631, 13.291], [0.842, 9.107, 13.876], [2.446, 9.953, 17.165], [3.05, 4.033, 15.777], [7.517, 6.731, 20.125], [0.641, 6.942, 13.8], [6.394, 1.469, 20.151], [8.048, 4.821, 15.147], [6.423, 9.667, 14.979], [9.7, -0.758, 15.33], [2.524, 0.106, 19.115], [5.642, 0.676, 13.958], [5.907, 3.182, 15.894], [5.132, 2.264, 17.312], [0.021, 0.667, 13.298], [7.957, 8.532, 16.629], [6.595, 8.694, 18.107], [0.86, 1.63, 15.823], [2.347, 9.843, 12.318], [4.265, 9.502, 16.986], [7.832, 8.096, 12.058], [7.214, 5.406, 17.569], [9.551, 1.078, 15.99]]}, "run_times": ["melt and quench of 2 cells with the learned potential PET-MAD, 64 runs (168 atoms): 3,313 to 7,117 s each on 4 vCPUs (AMD EPYC).", "r²SCAN relaxation, 127 runs (168 atoms): 425 to 18,325 s each on 16 vCPUs (AMD EPYC, Intel Xeon).", "HSE06 single point, 4 runs (168 atoms): 764 to 3,109 s each on 16 vCPUs (AMD EPYC, Intel Xeon)."]}